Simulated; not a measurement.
{"formula": "C16H22Ce2O14P4", "space_group": "P-1", "property": "magnetic ground state among collinear orders", "method": {"name": "r²SCAN+rVV10", "program": "dft", "known_error": "On compounds of Ce, Yb and the actinides in our tests, it told rightly whether a magnet has a net moment or is an antiferromagnet in 29 of 41, and gave moments to 30 of 43 that have no magnetic order."}, "notes": ["The formula unit of a net moment is CeH₁₁C₈P₂O₇.", "The moments are spins alone, and a site's is that within a sphere whose radius is about 0.4 of its atom's shortest bond.", "r²SCAN leaves the 4f electron of trivalent Ce at the Fermi level, which can make an insulator a metal. A partly filled 4f shell has several states in r²SCAN, and a calculation can end in one that is up to 0.1 eV per atom above the lowest.", "The moment on Ce is the spin alone, without the orbital moment, which opposes the spin and is usually larger."], "caution": "Some of these results are doubtful; see the notes after them.", "values": {"magnetic_order": "ferromagnetic", "kind_of_order_is_decided_in_this_method": false, "net_moment_μB_per_formula_unit": 1.0, "magnetisation_T": 0.04, "site_moments_μB": {"Ce": 0.94}, "list_of_orders": [{"order": "spins opposed in none of the Ce–Ce pairs at 4.10 Å, none at 4.76 Å, none at 5.95 Å and all at 11.27 Å", "energy_meV_per_magnetic_atom": -1.1}, {"order": "spins opposed in all of the Ce–Ce pairs at 4.10 Å, all at 4.76 Å, all at 5.95 Å and none at 11.27 Å", "energy_meV_per_magnetic_atom": -0.9}, {"order": "spins opposed in none of the Ce–Ce pairs at 4.10 Å, all at 4.76 Å, none at 5.95 Å and all at 11.27 Å", "energy_meV_per_magnetic_atom": -0.7}, {"order": "spins opposed in all of the Ce–Ce pairs at 4.10 Å, none at 4.76 Å, all at 5.95 Å and none at 11.27 Å", "energy_meV_per_magnetic_atom": -0.6}, {"order": "parallel spins", "energy_meV_per_magnetic_atom": 0}]}, "structure": {"cell": {"a": 5.622, "b": 9.495, "c": 11.543, "alpha": 73.69, "beta": 80.5, "gamma": 78.71}, "sites": [["Ce", "2i", 0.1463, 0.1854, 0.4884], ["H", "2i", 0.0976, 0.6865, 0.2016], ["H", "2i", 0.1571, 0.721, 0.8522], ["H", "2i", 0.1989, 0.2351, 0.8366], ["H", "2i", 0.2158, 0.0357, 0.1577], ["H", "2i", 0.33, 0.4748, 0.1256], ["H", "2i", 0.3342, 0.6905, 0.3662], ["H", "2i", 0.3566, 0.8545, 0.3604], ["H", "2i", 0.3919, 0.3394, 0.9651], ["H", "2i", 0.4282, 0.8857, 0.0185], ["H", "2i", 0.4352, 0.7631, 0.8719], ["H", "2i", 0.4778, 0.5754, 0.6706], ["C", "2i", 0.0341, 0.4209, 0.9107], ["C", "2i", 0.0735, 0.34, 0.8136], ["C", "2i", 0.1196, 0.021, 0.0887], ["C", "2i", 0.1238, 0.9137, 0.9195], ["C", "2i", 0.1855, 0.486, 0.0703], ["C", "2i", 0.2189, 0.409, 0.9815], ["C", "2i", 0.2396, 0.9363, 0.0096], ["C", "2i", 0.2566, 0.8134, 0.8416], ["P", "2i", 0.1949, 0.4491, 0.6699], ["P", "2i", 0.322, 0.8795, 0.6786], ["O", "2i", 0.0398, 0.6003, 0.6407], ["O", "2i", 0.0829, 0.9245, 0.6186], ["O", "2i", 0.2253, 0.3582, 0.5788], ["O", "2i", 0.2394, 0.7866, 0.3713], ["O", "2i", 0.4548, 0.0152, 0.6361], ["O", "2i", 0.4606, 0.4676, 0.6882], ["O", "2i", 0.49, 0.7474, 0.6415]], "relaxed_in": "r²SCAN+rVV10", "starting_structure": "a measured one from the Crystallography Open Database"}, "ground_state": {"method": "r²SCAN+rVV10", "program": "dft", "energy_above_hull_meV_per_atom": 93}, "notes_on_the_results": {"notes": ["By their coarse meshes of k-points, the list's energies can be several meV off.", "The magnetic order is undecided, since the lowest states are too close to rank with confidence. One of them has opposed spins and no net moment, and the values are for another.", "This is the lowest state found from 17 collinear starts. The list's distances and energies, per Ce, are from rougher runs with fewer k-points, on the structure relaxed from parallel spins. With the full k-points, and relaxed only where that promised a gain, the best other state lies within 0.1 meV per Ce of it. In the rougher runs, an opposed order at −0.9 meV per Ce has a gap in r²SCAN+rVV10 that is 0.05 eV wider than parallel spins'. The list leaves out further states, from −0.6 up.", "Beside the open 4f shell of trivalent Ce, the gap in r²SCAN+rVV10 usually opens at the 4f levels, and one of this size was typically a third of HSE06's in our tests."]}}